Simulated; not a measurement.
{"formula": "Ta2CSb2", "space_group": "R-3m", "property": "relaxed structure and formation energy", "method": {"name": "r²SCAN+rVV10", "program": "dft", "known_error": "On layered crystals in our tests, it missed measured formation enthalpies by 0.08 eV per atom and volumes by 1.9% on average. Its competing phases and elements may have used any of our builds. Put on one zero, their energies agreed within 0.13 meV per atom in nine of ten, but about one magnetic run in fifty ended in another state."}, "notes": ["The values with spin–orbit coupling rest on a further run, with no atom moved. All the others leave it out.", "The hull is built from a list of measured and predicted phases of these elements, in the same method. Most of those were relaxed by a learned potential and then loosely by DFT, which in a few left the potential's cell as it was.", "In our tests the cohesive energies of 22 transition metals missed by 0.4 eV per atom on average, and a compound carries its elements' errors in proportion.", "The states at the Fermi level are averaged over about 0.1 eV.", "Our list of phases has no other structure of this formula, so none was compared."], "caution": "Some of these results are doubtful; see the notes after them.", "structure": {"cell": {"a": 3.238, "c": 32.384}, "sites": [["Ta", "6c", 0, 0, 0.3686], ["C", "3a", 0, 0, 0], ["Sb", "6c", 0, 0, 0.2268]], "relaxed_in": "r²SCAN+rVV10", "before_relaxation": {"source": "a calculated one, made by putting other elements into a structure from the Materials Project or the Crystallography Open Database and relaxing it with the learned potential PET-OMat", "space_group": "R-3m", "cell": {"a": 3.262, "c": 31.694}, "sites": [["Ta", "6c", 0, 0, 0.3698], ["C", "3a", 0, 0, 0], ["Sb", "6c", 0, 0, 0.2246]]}}, "values": {"formation_energy_eV_per_atom": -0.338, "energy_above_hull_meV_per_atom": 91, "cohesive_energy_eV_per_atom": 6.33, "band_gap_eV": 0.0, "states_at_fermi_level_per_eV_per_atom": 0.42, "unenhanced_sommerfeld_coefficient_mJ_per_K2_per_mol_of_atoms": 0.99, "density_g_per_cm3": 10.46, "volume_Å3_per_atom": 19.6, "magnetic_order": "none", "formation_energy_with_spin_orbit_eV_per_atom": -0.34, "band_gap_with_spin_orbit_eV": 0.0, "states_at_fermi_level_with_spin_orbit_per_eV_per_atom": 0.43, "dimensions_of_bonding": 2, "is_polar": false, "nearest_neighbours_Å": {"Ta–C": 2.19, "Ta–Sb": 2.97}, "neighbours": {"Ta": "3 C at 2.19 Å, 9 Ta (3 at 2.95 and 6 at 3.24 Å) and 3 Sb at 2.97 Å", "C": "6 Ta at 2.19 Å [CTa₆ octahedron, angles 85 to 95°]", "Sb": "3 Ta at 2.97 Å and 6 Sb at 3.24 Å"}, "lowest_mixture_of_other_formulas": [{"formula": "Ta2C", "space_group": "P-3m1", "share_of_atoms": 0.6, "formation_energy_eV_per_atom": -0.715, "structure_is_from": "the Materials Project"}, {"formula": "Sb", "share_of_atoms": 0.4}], "energy_above_that_mixture_meV_per_atom": 91}, "notes_on_the_results": {"notes": ["DFT reaches this structure both by itself and after a learned potential has taken the relaxation's first steps. No distortion of lower symmetry was looked for, except any that an order of spins or orbitals brings, so the crystal may be unstable against one.", "In a separate calculation of its elastic constants at 0 K, a strain lowered the structure's energy, so it came out mechanically unstable. These values are for it undistorted.", "Through its 3 C, Ta shares edges with 3 Ta, and corners with 9 Ta (Ta–C–Ta 95 to 180°). That count leaves out Sb.", "The strongest bonds, judged by their lengths, form layers, and the shortest contact between those is Sb–Sb at 4.32 Å.", "The formation energy is relative to bcc Ta, graphite and rhombohedral Sb.", "No lower state came from starting with parallel spins."]}, "run_times": {"relaxation_and_ground_state": ["r²SCAN+rVV10 single point, 5 runs (5 atoms): from 7 s (100 k-points, spin-polarised) to 11 s (432 k-points, spin-polarised, light settings) on 4 vCPUs, summing to 44 s.", "r²SCAN+rVV10 relaxation, 4 runs (5 atoms): from 8 s (169 k-points, 4 steps) to 19 s (361 k-points, 8 steps) on 4 vCPUs, summing to 54 s.", "r²SCAN+rVV10 relaxation (5 atoms, 1,024 k-points, 5 steps): 8 s on 16 vCPUs (AMD EPYC).", "r²SCAN+rVV10 single point with band energies (5 atoms, 432 k-points, bands at 208 k-points): 17 s on 4 vCPUs (AMD EPYC).", "r²SCAN+rVV10 single point with density of states (5 atoms, 196 k-points, 1,568-point k-mesh for the density of states): 13 s on 4 vCPUs (AMD EPYC).", "r²SCAN+rVV10+SOC single point with density of states (5 atoms, 196 k-points, 1,568-point k-mesh for the density of states): 10 s on 16 vCPUs (AMD EPYC).", "Together these used 13 vCPU-minutes."]}}